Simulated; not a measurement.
{"formula": "C13H11F6N4P", "space_group": "P2_1/m", "property": "refractive index and optical absorption", "method": {"name": "r²SCAN+rVV10 by independent particles, moved to HSE06's gap, without excitons, local fields, phonons or spin–orbit coupling", "program": "dft", "known_error": "In our tests on three crystals of molecules or rare-gas atoms the refractive index was 6 to 9% too high, partly because their relaxed cells are denser than the measured ones."}, "notes": ["The onsets rest on HSE06's gap, which is too narrow in such crystals, and leave out excitons, which lower a real edge and so take back much of that error, or reverse it. In our two tests, that gap lay 0.3 and 0.4 eV above the measured edge of absorption.", "Coordinates of k are in the reciprocal axes of the conventional cell.", "The remaining notes are on the crystal's structure and ground state.", "In a crystal of molecules, the gap in r²SCAN+rVV10 was typically 35 to 45% narrower than by G₀W₀ in our tests."], "structure": {"cell": {"a": 6.145, "b": 16.186, "c": 6.897, "beta": 103.63}, "sites": [["C", "2e", 0.078, 0.25, 0.2594], ["C", "4f", 0.0303, 0.099, 0.2824], ["C", "4f", 0.0953, 0.0327, 0.7523], ["C", "4f", 0.1084, 0.5613, 0.2205], ["C", "4f", 0.1928, 0.7082, 0.601], ["C", "4f", 0.2428, 0.0778, 0.2633], ["C", "4f", 0.2804, 0.5049, 0.2294], ["H", "2e", 0.2084, 0.25, 0.1787], ["H", "4f", 0.1305, 0.6263, 0.1932], ["H", "4f", 0.2317, 0.0755, 0.7555], ["H", "4f", 0.2912, 0.6642, 0.5425], ["H", "4f", 0.3736, 0.1231, 0.2727], ["H", "4f", 0.4425, 0.5243, 0.2103], ["P", "2e", 0.4545, 0.25, 0.8167], ["N", "4f", 0.0232, 0.6833, 0.6882], ["N", "4f", 0.1364, 0.5467, 0.7227], ["F", "2e", 0.1847, 0.25, 0.7737], ["F", "2e", 0.7248, 0.25, 0.8599], ["F", "4f", 0.4435, 0.1794, 0.6475], ["F", "4f", 0.4658, 0.1791, 0.9839]], "relaxed_in": "r²SCAN+rVV10", "starting_structure": "a measured one from the Crystallography Open Database"}, "values": {"refractive_index_at_long_wavelengths": 1.73, "electronic_permittivity": 2.98, "refractive_index_at_589_nm": 1.77, "refractive_index_at_589_nm_by_polarisation": {"at 25° from c": 1.5, "at 11° from a": 1.82, "along b": 1.97}, "birefringence_at_long_wavelengths": 0.415, "birefringence_at_589_nm": 0.478, "abbe_number": 21, "onset_of_direct_absorption_at_1_per_μm_eV": 4.38, "onset_above_band_gap_eV": 0.02, "onset_of_direct_absorption_at_10_per_μm_eV": 4.39, "direct_absorption_at_589_nm_per_μm": 0, "efficiency_of_an_ideal_solar_cell_0.5_μm_thick_by_direct_absorption_percent": 0.0}, "ground_state": {"method": "r²SCAN+rVV10", "program": "dft", "energy_above_hull_meV_per_atom": 213, "magnetic_order": "none"}, "notes_on_the_results": {"notes": ["Every transition is moved up by 0.76 eV, which makes the least direct gap 4.38 eV, as in HSE06. The band gap in HSE06 is 4.35 eV, and without phonons nothing is absorbed between the two.", "The transition across r²SCAN+rVV10's least direct gap, at the zone-boundary point k = (0.5, 0, 0), is allowed: its Kane energy 2|p|²/m is 1.72 eV, as a mean over polarisations.", "Some polarisation reaches 1 per μm at 4.38 eV, and at 5.00 eV all of them do, a spread of 0.63 eV. The first polarisation lies along b and the last at 46° from c, 90° apart.", "Up to 11 eV, the mean ε₂, smoothed by 0.1 eV, has peaks of 3.4 at 4.5 eV, 2.8 at 5.7 eV, 2.9 at 6.5 eV and 1.0 at 8.0 eV.", "The remaining notes are on the crystal's structure and ground state.", "Its volume ends 6% smaller than in the measured structure from which it began. The calculation leaves out thermal and zero-point expansion."]}, "run_times": {"this_property": ["HSE06 single point with band energies (70 atoms, 10 k-points, bands at 7 k-points): 55 s on 32 vCPUs (Intel Xeon).", "r²SCAN+rVV10 single point with independent-particle optics (70 atoms, 30 k-points, 295 bands, k·p interpolation between the k-points): 88 s on 16 vCPUs (Intel Xeon).", "r²SCAN+rVV10 single point with independent-particle optics (70 atoms, 30 k-points, 1 k-point for the optics, 104 empty bands): 57 s on 16 vCPUs (Intel Xeon).", "Together these used 68 vCPU-minutes."]}}